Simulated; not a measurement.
{"formula": "NaBa3NbO6", "space_group": "R-3c", "property": "electronic permittivity and Born charges", "method": {"name": "HSE06 perturbation theory, with the ions held, on the structure from r²SCAN", "program": "dft", "known_error": "In our tests of HSE06 on 19 crystals without moments, the electronic permittivity was typically 2% from the measured one, and at worst 35% too low."}, "notes": ["The indices and the reflectance, at normal incidence, hold well below the gap and above the vibrations, and the polarisability is by Clausius and Mossotti's relation. A single permittivity is a mean over directions, and the single index and the reflectance follow from the mean electronic permittivity. The principal indices are listed lowest first, and the birefringence is their spread.", "Tensors have x along a and y in the plane of a and b, and a Born tensor is that of the atom at its site's listed position, with a row for each direction of the field.", "The structure's stability wasn't tested in HSE06.", "The remaining notes are on the crystal's structure and ground state.", "In a wide-gap oxide of Ti, V, Nb, Ta, Mo or W, the gap in r²SCAN is typically 0 to 15% below the measured edge of absorption, by our tests."], "values": {"electronic_permittivity": 3.79, "refractive_index": 1.95, "principal_refractive_indices": [1.902, 1.967, 1.967], "birefringence": 0.065, "reflectance_below_the_gap": 0.103, "electronic_polarisability_Å3_per_formula_unit": 21.0, "electronic_permittivity_tensor": [[3.87, 0, 0], [0, 3.87, 0], [0, 0, 3.62]], "born_charges_e": [{"site": "Na", "mean": 1.02, "tensor": [[0.83, 0, 0], [0, 0.83, 0], [0, 0, 1.41]]}, {"site": "Ba", "mean": 2.75, "tensor": [[2.71, 0, 0], [0, 3.01, 0.52], [0, 0.52, 2.54]]}, {"site": "Nb", "mean": 6.29, "tensor": [[6.55, 0.01, 0], [-0.01, 6.55, 0], [0, 0, 5.78]]}, {"site": "O", "mean": -2.59, "tensor": [[-2.25, 0.52, -0.47], [0.49, -3.06, 0.99], [-0.43, 0.93, -2.47]]}]}, "structure": {"cell": {"a": 10.29, "c": 11.934}, "sites": [["Na", "6a", 0, 0, 0.25], ["Ba", "18e", 0.3525, 0, 0.25], ["Nb", "6b", 0, 0, 0], ["O", "36f", 0.0204, 0.1688, 0.4019]], "relaxed_in": "r²SCAN", "starting_structure": "a calculated one from the Materials Project"}, "ground_state": {"method": "r²SCAN", "program": "dft", "energy_above_hull_meV_per_atom": 0, "magnetic_order": "none"}, "run_times": {"this_property": ["HSE06 single point (22 atoms, 2×2×2 k-mesh): 14 s on 16 vCPUs (AMD EPYC).", "HSE06 DFPT permittivity and Born charges with their ground state (22 atoms, 2×2×2 k-mesh, further k-points of its own for the field's response): 45 s on 16 vCPUs (AMD EPYC).", "Together these used 16 vCPU-minutes."]}}